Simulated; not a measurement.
{"formula": "VPt6Sb", "space_group": "P4/mmm", "property": "Mössbauer parameters", "of": {"nucleus": "121Sb"}, "method": {"name": "r²SCAN", "program": "dft", "known_error": "In our tests its isomer shifts missed 16 measured ones by 0.5 mm/s on average, and its quadrupole couplings missed 83 measured ones of various elements, three of them Sb's, by 10% in the median."}, "notes": ["The parameters are for atoms at rest. Velocities are for the γ ray of 37.13 keV. The coupling is eQVzz, for the ground level's tabulated quadrupole moment Q of −543 mb (Stone, IAEA, INDC(NDS)-0833, 2021).", "The hyperfine field rests on the calculated magnetic order, leaves out its orbital and dipolar parts, and isn't given as a value. At Sb in Pd₂MnSb it was 15% too large (Phys. Rev. C 13, OSTI 7362589).", "The isomer shift is against InSb, from the density at the nucleus by a straight line that is fitted to the measured shifts of 16 sites. In our tests that line put InSb itself at +0.47 mm/s, and not at zero. How well it ranks similar crystals hasn't been tested.", "Spin–orbit coupling is left out, which can move the gradients at and beside Pt and Sb. In our tests it moved some heavy elements' by next to nothing, and Bi's in Bi₂Se₃ by over half.", "The gradients are those of the magnetic state, whose order, uneven filling of the orbitals or slight distortion can give a site a gradient or an asymmetry that the structure's symmetry forbids.", "The remaining notes are on the crystal's structure and ground state.", "r²SCAN can give a metal moments that are too large, or that the real one lacks, and can choose the wrong order."], "values": {"sites": {"Sb": {"isomer_shift_mm_per_s": 0.74, "quadrupole_coupling_mm_per_s": -0.46, "Vzz_1e21_V_per_m2": 1.06, "asymmetry": 0, "Vzz_axis": "along c", "contact_hyperfine_field_T": null}}}, "structure": {"cell": {"a": 3.965, "c": 8.019}, "sites": [["V", "1a", 0, 0, 0], ["Pt", "1c", 0.5, 0.5, 0], ["Pt", "1d", 0.5, 0.5, 0.5], ["Pt", "4i", 0, 0.5, 0.2377], ["Sb", "1b", 0, 0, 0.5]], "relaxed_in": "r²SCAN", "starting_structure": "a calculated one from the Alexandria database"}, "ground_state": {"method": "r²SCAN", "program": "dft", "energy_above_hull_meV_per_atom": 72, "magnetic_order": "ferromagnetic"}, "notes_on_the_results": {"notes": ["At Sb the calculation gives a contact hyperfine field of +12.2 T, counted as positive along the crystal's net spin moment.", "By Löwdin's projections, Sb's valence shell holds 1.67 s and 3.17 p electrons, of which the p orbital along the axis of Vzz holds 1.07 electrons, and the two across it 1.05 each on average. These counts move charge from anions to cations, so they compare only between sites with like neighbours, and to about 0.03 electron. In our tests an imbalance of under 0.2 electron followed the gradient poorly. In a few test crystals an s electron was worth about −19 mm/s of shift, and a p electron +1."]}, "run_times": {"this_property": ["r²SCAN single point with electric field gradients, 2 runs (8 atoms, spin-polarised): 1.8 min (1,440 k-points) and 2.5 min (3,150 k-points) on 16 vCPUs (Intel Xeon).", "r²SCAN single point (8 atoms, 726 k-points, spin-polarised): 3.3 min on 4 vCPUs (Intel Xeon).", "Together these used 82 vCPU-minutes."]}}